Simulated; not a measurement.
{"reaction": "HfCp(OH)3 → HfCp(OH)2 + OH", "what": "Loss of OH from (cyclopentadienyl)trihydroxohafnium as a radical, in the gas", "ligands": {"Cp": "cyclopentadienyl", "OH": "hydroxo"}, "about": "Each species is calculated as one uncharged molecule in vacuum, in its lowest form found, whatever its form in a real solid, liquid or vapour. Molecules are chosen to fill series, and some have never been made.", "series": ["Loss of OH from MCp(OH)3 as a radical, in the gas", "Loss of X from HfCpX3 as a radical, in the gas", "Loss of OH from Hf(OH)3Z as a radical, in the gas", "Loss of OH from Hf(OH)ₙCp₄₋ₙ as a radical, in the gas"], "method": {"program": "The DFT code, in Gaussian basis sets, with all electrons and scalar relativity (X2C).", "structures": "Shapes, conformers and spins were searched with the learned potential OrbMol-v2. The lowest few of each spin were then relaxed in PBE0-D3(BJ), which also gave the harmonic vibrations. That used x2c-TZVPPall on C and H, and the energies' basis on other atoms.", "energies": "Single points on those structures, each with a search for lower electronic states, in x2c-TZVPPall (quadruple zeta from K on) with added diffuse functions, and with no counterpoise correction. Open shells are unrestricted, and so is a singlet where that lowers it. Each species has the spin that is lowest in ωB97M-V, which is the main method. ωB97M(2) is a double hybrid. Its second-order term can fail badly for a partly filled d shell, above all in the first row.", "CCSD(T)": "On restricted Hartree–Fock orbitals, in x2c-TZVPPall, plus MP2's change on going to x2c-QZVPPall with added diffuse functions. Hf to Hg instead have cc-pwCVTZ-PP and cc-pwCVQZ-PP, with core potentials. The valence is correlated, with any shells just under it, and the rest is frozen. It isn't extrapolated to a complete basis.", "thermal_terms": "An ideal gas at 1 bar, of rigid rotors with PBE0-D3(BJ)'s unscaled harmonic vibrations. The entropy of modes under about 100 cm⁻¹ is damped by Grimme's formula. Only one conformer counts, so entropies and free energies of floppy molecules are rough. All the methods share these terms, and the spin–orbit shift.", "charges_and_bond_orders": "Intrinsic charges and spin populations come from the DFT code's own form of intrinsic atomic orbitals, and bond orders are Wiberg–Mayer indices in similar orbitals.", "spin_orbit_coupling": "Its shift is that of self-consistent two-component PBE0, in a triple-zeta basis with spin–orbit core potentials on heavy atoms. A light degenerate radical has its first-order lowering instead, and a free F, Cl or Br atom has its hydride's shift plus that lowering (an atom's from the DFT code's built-in PBE atom)."}, "check_against_measurements": "This reaction counts as unchecked, as the check had too few cases like it. On 30 measured transition metals' bond enthalpies (nearly all to F, Cl or methyl, and none of them to Zr or Hf), ωB97M-V is off by a mean of 18 kJ/mol (4.8%), and passes the marks that were set beforehand.", "check_of_the_search": "Of 139 random reactions that were searched again, with 2.5 times the effort and other random starts, 0 of 263 species and 2 of 32 saddles came out over 4 kJ/mol lower. The largest fall in a barrier was 41 kJ/mol (13%). The reaction enthalpies moved by a mean of 0.1 kJ/mol (0.04%). That leaves out 1 whose repeat hadn't ended.", "products_less_reactants": {"enthalpy_at_298_K_kJ_per_mol": {"ωB97M-V": 514.8, "PBE0-D3(BJ)": 497.6, "r²SCAN-D4": 502.9, "ωB97M(2)": 514.8, "CCSD(T)": 517.6}, "agreement": "The 5 values agree on its sign. They span 20 kJ/mol, or 4% of ωB97M-V's.", "its_parts_kJ_per_mol": {"ωB97M-V electronic energy": 523.5, "spin–orbit shift": -0.8, "PBE0-D3(BJ) zero-point energy": -10.7, "heating to 298 K": 2.8}, "PBE0-D3(BJ)_entropy_at_298_K_J_per_mol_K": 140, "ωB97M-V_Gibbs_energy_at_1_bar_kJ_per_mol": {"298 K": 473, "500 K": 444, "700 K": 417}, "D3(BJ)_dispersion's_part_of_PBE0's_value_kJ_per_mol": 6.6}, "the_broken_bond_in_PBE0-D3(BJ)": {"ligand": "OH", "distances_Å": {"Hf–O": 1.937}, "bond_order": 0.99, "relaxed_force_constant_N_per_m": 283, "ligand's_intrinsic_charge_e": -0.39, "ligand's_Bader_charge_e": -0.68, "electronic_energy_to_part_the_unrelaxed_fragments_kJ_per_mol": 541, "their_relaxation_afterwards_kJ_per_mol": {"the rest": -34, "the ligand": -1}}, "ceilings_on_the_rate": {"method": "A rough ceiling, as no path was searched: the equilibrium constant, times the rate at which the two products would rejoin if every collision of hard spheres 5 Å across did so, and at most kT/h. A barrier to rejoining, a change of spin or the need to line up makes the real rate lower, perhaps by powers of ten. It's the forward rate alone, in the high-pressure limit, so a small molecule at a reactor's pressure can be far slower, and a surface far faster. The rates aren't checked against measurements, and an error of 10 kJ/mol changes one 8-fold at 300 °C. The methods share their entropies, whose error can be tenfold too, and isn't in the spread.", "200 °C": {"log10_of_the_rate_per_s": {"ωB97M-V": -39.5, "PBE0-D3(BJ)": -37.6, "r²SCAN-D4": -38.2, "ωB97M(2)": -39.5, "CCSD(T)": -39.8}, "spread_across_methods_in_powers_of_ten": 2.2, "in_ωB97M-V": {"set_by": "the products' parting", "ΔH_kJ_per_mol": 514, "log10_of_the_prefactor_of_exp(−ΔH/RT)_per_s": 17.2}}, "300 °C": {"log10_of_the_rate_per_s": {"ωB97M-V": -29.6, "PBE0-D3(BJ)": -28.1, "r²SCAN-D4": -28.6, "ωB97M(2)": -29.6, "CCSD(T)": -29.9}, "spread_across_methods_in_powers_of_ten": 1.8, "in_ωB97M-V": {"set_by": "the products' parting", "ΔH_kJ_per_mol": 513, "log10_of_the_prefactor_of_exp(−ΔH/RT)_per_s": 17.1}}, "400 °C": {"log10_of_the_rate_per_s": {"ωB97M-V": -22.7, "PBE0-D3(BJ)": -21.4, "r²SCAN-D4": -21.8, "ωB97M(2)": -22.7, "CCSD(T)": -23.0}, "spread_across_methods_in_powers_of_ten": 1.6, "in_ωB97M-V": {"set_by": "the products' parting", "ΔH_kJ_per_mol": 512, "log10_of_the_prefactor_of_exp(−ΔH/RT)_per_s": 17.0}}}, "species": [{"species": "HfCp(OH)3", "name": "(cyclopentadienyl)trihydroxohafnium", "formula": "C5H8HfO3", "spin": "singlet", "starts_relaxed": {"by the learned potential": 32, "by DFT, until clearly higher": 2}, "in_PBE0-D3(BJ)": {"bonds_to_the_centre": [{"ligand": "Cp", "count": 1, "binds": "by 5 of its 5 possible donor atoms", "distances_Å": {"Hf–C": [2.514, 2.518, 2.519, 2.52, 2.521]}, "sum_of_those_bonds'_orders": 1.07, "ligand's_intrinsic_charge_e": -0.38}, {"ligand": "OH", "count": 3, "distances_Å": {"Hf–O": 1.936}, "bond_order": 0.99, "relaxed_force_constant_N_per_m": 287, "ligand's_intrinsic_charge_e": -0.39}], "angles_degrees": {"Cp–Hf–O": [114, 115], "O–Hf–O": [104]}, "centre's_charge_e": {"intrinsic": 1.55, "Bader": 2.59}, "dipole_moment_D": 2.93, "highest_filled_level_eV": -7.31, "orbital_gap_eV": 6.95, "zero_point_energy_kJ_per_mol": 318.0, "entropy_at_298_K_J_per_mol_K": 472, "strongest_harmonic_infrared_bands_[cm⁻¹,km/mol]": [[324, 170], [352, 446], [650, 191], [821, 149], [4024, 427]], "atoms_Å": "Hf 0.000 0.000 0.000; C -1.393 1.874 -0.946; C -0.952 1.109 -2.050; C 0.447 1.249 -2.144; C 0.875 2.088 -1.093; C -0.266 2.480 -0.358; H -2.412 1.962 -0.602; H -1.576 0.513 -2.698; H 1.082 0.777 -2.877; H 1.895 2.373 -0.883; H -0.270 3.114 0.514; O 1.304 -1.289 -0.621; H 1.942 -1.518 -1.287; O 0.575 0.427 1.799; H 0.830 1.111 2.406; O -1.615 -1.040 0.252; H -2.534 -1.120 0.023"}}, {"species": "HfCp(OH)2", "name": "(cyclopentadienyl)dihydroxohafnium", "formula": "C5H7HfO2", "spin": "doublet", "⟨S²⟩_in_ωB97M-V": 0.752, "starts_relaxed": {"by the learned potential": 32, "by DFT, until clearly higher": 1}, "in_PBE0-D3(BJ)": {"bonds_to_the_centre": [{"ligand": "Cp", "count": 1, "binds": "by 5 of its 5 possible donor atoms", "distances_Å": {"Hf–C": [2.46, 2.485, 2.501, 2.511, 2.522]}, "sum_of_those_bonds'_orders": 1.18, "ligand's_intrinsic_charge_e": -0.41}, {"ligand": "OH", "count": 2, "distances_Å": {"Hf–O": 1.915}, "bond_order": 1.06, "relaxed_force_constant_N_per_m": 365, "ligand's_intrinsic_charge_e": -0.37}], "angles_degrees": {"Cp–Hf–O": [123, 125], "O–Hf–O": [112]}, "centre's_charge_e": {"intrinsic": 1.15, "Bader": 2.03}, "centre's_intrinsic_spin_population": 0.99, "dipole_moment_D": 0.53, "highest_filled_level_eV": -4.18, "orbital_gap_eV": 3.17, "zero_point_energy_kJ_per_mol": 284.7, "entropy_at_298_K_J_per_mol_K": 429, "strongest_harmonic_infrared_bands_[cm⁻¹,km/mol]": [[185, 174], [217, 116], [322, 119], [664, 155], [4037, 382]], "atoms_Å": "Hf 0.000 0.000 0.000; C -1.775 0.655 -1.651; C -2.300 0.803 -0.341; C -2.426 -0.496 0.214; C -1.925 -1.425 -0.719; C -1.530 -0.710 -1.876; H -1.552 1.460 -2.335; H -2.624 1.725 0.114; H -2.790 -0.727 1.204; H -1.867 -2.494 -0.588; H -1.101 -1.142 -2.767; O 0.492 -0.546 1.768; H 0.583 -0.870 2.656; O 1.457 0.817 -0.943; H 1.973 1.250 -1.613"}}, {"species": "OH", "name": "hydroxyl radical", "formula": "HO", "smiles": "[OH]", "spin": "doublet", "⟨S²⟩_in_ωB97M-V": 0.753}], "run_times": ["search over shapes, conformers and spins, with the learned potential OrbMol-v2, 3 runs (2 to 17 atoms): 14 to 149 s each on 4 vCPUs (AMD EPYC, Intel Xeon).", "PBE0-D3(BJ) relaxations and vibrations, in the DFT code, 2 runs (15 to 17 atoms): 446 to 468 s each on 8 vCPUs (AMD EPYC).", "single points in four functionals, with PBE0's charges and bond orders, in the DFT code, 2 runs (15 to 17 atoms): 215 to 302 s each on 8 vCPUs (AMD EPYC).", "PBE0-D3(BJ) relaxations and vibrations, in the DFT code (2 atoms): 5 s on 4 vCPUs (AMD EPYC).", "single points in four functionals, with PBE0's charges and bond orders, in the DFT code (2 atoms): 8 s on 4 vCPUs (AMD EPYC).", "PBE0 single points without and with spin–orbit coupling, in the DFT code, 2 runs (15 to 17 atoms): 17 to 123 s each on 8 vCPUs (AMD EPYC).", "CCSD(T) in a triple-zeta basis, and MP2 in a quadruple-zeta one, in the DFT code, 2 runs (15 to 17 atoms): 400 to 1,268 s each on 32 vCPUs (AMD EPYC, Intel Xeon).", "CCSD(T) in a triple-zeta basis, and MP2 in a quadruple-zeta one, in the DFT code, in which at least one calculation stopped for want of memory (15 atoms): 221 s on 16 vCPUs (AMD EPYC).", "PBE0 single points without and with spin–orbit coupling, in the DFT code (2 atoms): 4 s on 4 vCPUs (AMD EPYC).", "CCSD(T) in a triple-zeta basis, and MP2 in a quadruple-zeta one, in the DFT code (2 atoms): 3 s on 4 vCPUs (AMD EPYC).", "PBE0-D3(BJ) single points of the two unrelaxed fragments, in the DFT code (15 atoms): 17 s on 8 vCPUs (AMD EPYC)."]}